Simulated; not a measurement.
{"formula": "Na4NiF6", "space_group": "R-3c", "property": "relaxed structure and formation energy", "method": {"name": "r²SCAN+U (U = 2.4 eV on Ni)", "program": "dft", "known_error": "On oxides and halides with a U in our tests, it missed measured formation enthalpies by 0.03 eV per atom and volumes by 1% on average. Its competing phases and elements may have used any of our builds. Put on one zero, their energies agreed within 0.13 meV per atom in nine of ten, but about one magnetic run in fifty ended in another state."}, "notes": ["A learned potential took the relaxation's first steps, and DFT finished it. No distortion of lower symmetry was looked for, except any that an order of spins or orbitals brings, so the crystal may be unstable against one.", "The hull is built from a list of measured and predicted phases of these elements, in the same method. Most of those were relaxed by a learned potential and then loosely by DFT, which in a few left the potential's cell as it was.", "The energies of the metals with a U, and of O₂, F₂ and Cl₂, each have a shift that is fitted to measured formation enthalpies.", "In our tests on fluorides of Cr and Co, the method favoured the metal's higher valence by about 0.2 eV per metal atom, which bears on the energy above the hull.", "A label such as Na1 counts that element's sites, in the structure's order.", "The formation energy is relative to bcc Na, Ni's fitted energy and F₂'s fitted energy.", "Our list of phases has no other structure of this formula, so none was compared.", "In our tests on five chlorides and bromides, the gap in r²SCAN with a U was up to 1.5 eV too narrow. We have tested no fluoride, whose gap may be several eV too narrow.", "r²SCAN+U can choose the wrong magnetic order, or give one to a crystal that really has none."], "caution": "Some of these results are doubtful; see the notes after them.", "values": {"formation_energy_eV_per_atom": -2.767, "energy_above_hull_meV_per_atom": 36, "band_gap_eV": 5.35, "gap_is_direct": false, "least_direct_gap_eV": 5.5, "density_g_per_cm3": 3.32, "volume_Å3_per_atom": 12.04, "magnetic_order": "ferromagnetic", "kind_of_order_is_decided_in_this_method": false, "net_moment_μB_per_formula_unit": 2.0, "dimensions_of_bonding": 3, "is_polar": false, "nearest_neighbours_Å": {"Ni–F": 1.99, "Na–F": 2.27}, "neighbours": {"Na1": "6 F at 2.27 Å [distorted NaF₆ trigonal prism]", "Na2": "8 F at 2.34 to 2.69 Å", "Ni": "6 F at 1.99 Å [NiF₆ octahedron]", "F": "1 Ni at 1.99 Å and 5 Na at 2.27 to 2.69 Å"}, "shortest_distances_of_other_pairs_Å": {"Na–Ni": 2.75, "Na–Na": 3.29}, "lowest_mixture_of_other_formulas": [{"formula": "Na6NiF8", "space_group": "Fm-3m", "share_of_atoms": 0.818, "formation_energy_eV_per_atom": -2.846, "structure_is_from": "Alexandria"}, {"formula": "NaNiF3", "space_group": "Pnma", "share_of_atoms": 0.182, "formation_energy_eV_per_atom": -2.61, "structure_is_from": "the Materials Project"}], "energy_above_that_mixture_meV_per_atom": 36}, "structure": {"cell": {"a": 9.131, "c": 11.009}, "sites": [["Na", "6a", 0, 0, 0.25], ["Na", "18e", 0.3607, 0, 0.25], ["Ni", "6b", 0, 0, 0], ["F", "36f", 0.0326, 0.1912, 0.3943]], "relaxed_in": "r²SCAN+U (U = 2.4 eV on Ni)", "before_relaxation": {"source": "a calculated one from the Alexandria database", "space_group": "R-3c", "cell": {"a": 9.315, "c": 11.189}, "sites": [["Na", "6a", 0, 0, 0.25], ["Na", "18e", 0.357, 0, 0.25], ["Ni", "6b", 0, 0, 0], ["F", "36f", 0.0348, 0.1909, 0.3949]]}}, "notes_on_the_results": {"notes": ["The lowest orders that were compared lie within 1 meV per magnetic atom of each other, so in this method the crystal would order only below about 10 K, if at all, unless other pairs of spins couple more strongly.", "Through its 6 F, Na1 shares faces with 2 Ni, edges with 9 Na, and corners with 6 Na (Na–F–Na 165°). Through its 8 F, Na2 shares faces with 4 Na and 2 Ni, edges with 7 Na, and corners with 6 Na and 2 Ni. Through its 6 F, Ni shares faces with 8 Na, and corners with 6 Na.", "The relaxed crystal is itself among the listed phases, one from Alexandria.", "The magnetic order is undecided, since the lowest states are too close to rank with confidence.", "The gap depends on the order: in r²SCAN+U and on the same k-points, another state, with opposed spins and no net moment, has a gap that is 0.09 eV wider.", "Occupations of the d shells' natural orbitals, out of 1 for each spin, with U = 2.4 eV on Ni: Ni, majority 1.00 × 5 and minority 1.00 × 3, 0.12 × 2.", "The band gap runs from the top of the valence bands at the zone-boundary point k = (0.5, 0.5, 0) in the majority spin to the bottom of the conduction bands at Γ in the other. The least direct gap within one spin lies at Γ. Here k is in the reciprocal axes of the conventional cell."]}, "run_times": {"relaxation_and_ground_state": ["The learned potential PET-OMat, first guess at the structure, which DFT may not use (22 atoms): 8 s on 4 vCPUs (AMD EPYC).", "r²SCAN+U single point, 6 runs: from 8 s (22 atoms, 3×3×3 k-mesh, light settings) to 24 s (44 atoms, 16 k-points, spin-polarised, light settings) on 4 vCPUs (Intel Xeon), summing to 83 s.", "r²SCAN+U single point, 5 runs (spin-polarised): from 6 s to 16 s (both of those: 44 atoms, 16 k-points, light settings) on 16 vCPUs, summing to 51 s.", "r²SCAN+U relaxation (22 atoms, 32 k-points, spin-polarised, 5 steps): 16 s on 16 vCPUs (Intel Xeon).", "r²SCAN+U single point with band energies, 2 runs (22 atoms, 128 k-points, spin-polarised): 7 s (bands at 9 k-points) and 8 s (bands at 35 k-points) on 16 vCPUs (AMD EPYC).", "Together these used 28 vCPU-minutes."]}}